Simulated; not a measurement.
{"formula": "As2O5", "space_group": "P2_12_12_1", "property": "relaxed structure and ground state", "method": {"name": "optB88-vdW", "program": "VASP 6.6.1", "in_general": "The crystal is relaxed with density functional theory in VASP, a plane-wave PAW code, using optB88-vdW, a nonlocal van der Waals functional, with spin. DFT starts from a learned potential's guess (PET-MAD or PET-OMat) where that lies near the starting structure, and from the starting structure too where the guess goes far. A few collinear magnetic orders are tried wherever a moment survives, and the relaxation keeps the starting symmetry unless such an order lowers it. All this is at 0 K, for perfectly ordered crystals, without zero-point energy, spin–orbit coupling or a Hubbard U. VASP gives the energies, forces and stresses, and our own optimiser moves the atoms and the cell, with the stress corrected for the finite cutoff."}, "values": {"volume_Å3_per_atom": 12.55, "density_g_per_cm3": 4.35, "formation_energy_eV_per_atom": -1.178, "band_gap_eV": 1.7, "least_direct_gap_eV": 1.71, "magnetic_order": "none"}, "structure": {"cell": {"a": 4.701, "b": 8.507, "c": 8.786}, "sites": [["As", "4a", 0.1122, 0.0308, 0.2837], ["As", "4a", 0.1206, 0.6534, 0.9017], ["O", "4a", 0.0514, 0.0023, 0.4757], ["O", "4a", 0.0846, 0.3217, 0.5353], ["O", "4a", 0.1523, 0.1171, 0.7522], ["O", "4a", 0.1887, 0.5239, 0.3254], ["O", "4a", 0.2147, 0.2222, 0.2489]], "relaxed_in": "optB88-vdW", "starting_structure": "a measured one from the Crystallography Open Database", "before_relaxation": {"space_group": "P2_12_12_1", "cell": {"a": 4.626, "b": 8.45, "c": 8.646}, "sites": [["As", "4a", 0.116, 0.0326, 0.2836], ["As", "4a", 0.1216, 0.6525, 0.9015], ["O", "4a", 0.05, 0.0061, 0.4743], ["O", "4a", 0.0951, 0.3166, 0.5403], ["O", "4a", 0.1329, 0.1061, 0.7547], ["O", "4a", 0.1683, 0.5155, 0.3324], ["O", "4a", 0.2112, 0.2257, 0.251]]}}, "measured": ["Measured at an unlisted temperature: a = 4.626 Å, b = 8.450 Å and c = 8.646 Å (Jansen, Angewandte Chemie, 1977; COD 9012846). The relaxed volume is 4.0% larger. In the measured cell, the relaxed fractional coordinates put every atom within 0.14 Å of its measured place."], "notes_on_the_results": {"notes": ["Relaxed As₂O₅: space group P2_12_12_1, 28 atoms in the primitive cell, 12.55 Å³ per atom, 4.35 g/cm³", "Neighbours: As1 has 4 O (1 at 1.70, 1 at 1.71 and 2 at 1.73 Å) [AsO₄ tetrahedron, angles 99 to 119°]. As2 has 6 O at 1.81 to 1.89 Å [AsO₆ octahedron, angles 82 to 98°]. O1, O2, O3, O4 and O5 have 2 As at 1.70 to 1.89 Å (121 to 134° apart).", "Formation energy: −1.178 eV per atom, from grey As (space group R-3m) and O₂ molecules.", "Magnetism: no moments survive from a start with parallel spins.", "Band gap (optB88-vdW): 1.70 eV, indirect, from a point near k = (0, 0.33, 0.25) to Γ. The least direct gap is 1.71 eV, at Γ. Here k is in the reciprocal axes of the conventional cell."]}, "run_times": {"this_calculation": ["VASP, optB88-vdW single point, 2 runs (28 atoms): 59 s (16 k-points, spin-polarised, light settings) and 1.8 min (60 k-points) on 32 vCPUs.", "The learned potential PET-OMat, finite-difference Hessian to precondition DFT's relaxation (28 atoms): 11 s on 4 vCPUs (AMD EPYC).", "VASP, optB88-vdW relaxation (28 atoms, 16 k-points, 4 steps): 3.5 min on 32 vCPUs (AMD EPYC).", "VASP, optB88-vdW single point with band energies (28 atoms, 24 k-points, bands at 70 k-points): 3.7 min on 32 vCPUs (Intel Xeon).", "Together these used 5.4 vCPU-hours."]}}